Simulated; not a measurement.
{"formula": "Ba2Zn4Ga3Si", "space_group": "P-4m2", "property": "Bader charges", "method": {"name": "r²SCAN, with Bader's analysis of the density", "program": "our DFT code", "known_error": "In our tests on over 100 crystals, our DFT code's and VASP's mean charges of an element differed by 0.01 e in the median, and by about 0.3 e at most, in perchlorates, where our DFT code's match a calculation with all the electrons."}, "notes": ["Sites are numbered by element in the order of the structure's list, and are given only where an element's atoms differ by 0.05 e or more.", "A Bader charge is not an oxidation state: in a salt it's usually smaller, and in an alloy it also counts how the atoms share the space.", "Our own script averages the atoms' charges, and gives any maximum of the density on a bond between two like atoms of a non-metal or metalloid to those atoms.", "Electrons between the atoms, as in an electride, count as an atom's unless the density has a maximum there."], "structure": {"cell": {"a": 4.454, "c": 10.895}, "sites": [["Ba", "2g", 0, 0.5, 0.2525], ["Zn", "1a", 0, 0, 0], ["Zn", "1b", 0.5, 0.5, 0], ["Zn", "2g", 0, 0.5, 0.6261], ["Ga", "1c", 0.5, 0.5, 0.5], ["Ga", "2g", 0, 0.5, 0.8721], ["Si", "1d", 0, 0, 0.5]], "relaxed_in": "r²SCAN", "starting_structure": "a calculated one from the Alexandria database"}, "values": {"mean_charges_e": {"Ba": 1.21, "Zn": -0.18, "Ga": -0.38, "Si": -0.58}, "charges_of_unlike_sites_e": {"Ga1": -0.2, "Ga2": -0.47}, "mean_basin_volumes_Å3": {"Ba": 25.8, "Zn": 18.8, "Ga": 22.0, "Si": 23.3}}, "ground_state": {"method": "r²SCAN", "program": "our DFT code", "energy_above_hull_meV_per_atom": 72, "magnetic_order": "none"}, "run_times": {"this_property": ["Our DFT code, r²SCAN single point with Bader charges (10 atoms, 384 k-points): 37 s on 4 vCPUs (AMD EPYC)."]}}